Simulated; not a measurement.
{"formula": "Mg4Mo2O9", "space_group": "C2/c", "property": "electric field gradients and quadrupole couplings", "method": {"name": "r²SCAN+U (U = 2.7 eV on Mo)", "program": "dft", "known_error": "In our tests on 74 crystals, none a known magnet or with a U, 83 quadrupole couplings lay typically 10% from the measured ones, but small ones can be far off, and in four salts with nearly degenerate d orbitals Fe's Mössbauer splittings were mostly 1.6 to 3 times too large."}, "notes": ["The gradients are for atoms at rest. Vzz is the tensor's principal value of largest size. A coupling is the size of eQVzz/h, for the isotope's tabulated quadrupole moment Q (Stone, IAEA, INDC(NDS)-0833, 2021). A site's number counts its element's sites in the structure's order.", "The gradients are those of the magnetic state, whose order, uneven filling of the orbitals or slight distortion can give a site a gradient or an asymmetry that the structure's symmetry forbids. Where it makes a site's atoms differ, the largest is given. An NQR line leaves out the hyperfine field of that order, which would split it.", "The remaining notes are on the crystal's structure and ground state.", "The gap in r²SCAN+U may be too narrow, but a U on Mo or W can also open a gap in a crystal that is really a metal.", "r²SCAN+U can choose the wrong magnetic order, or give one to a crystal that really has none.", "A U can give moments to a compound with one d electron that really has none, as it does the metal SrVO₃, and VO₂, whose ions really pair."], "caution": "Some of these results are doubtful; see the notes after them.", "structure": {"cell": {"a": 8.921, "b": 5.126, "c": 13.959, "beta": 90.92}, "sites": [["Mg", "8f", 0.1617, 0.0063, 0.4821], ["Mg", "8f", 0.1657, 0.0009, 0.6895], ["Mo", "8f", 0.0011, 0.4944, 0.644], ["O", "4e", 0, 0.7945, 0.25], ["O", "8f", 0.0233, 0.1686, 0.082], ["O", "8f", 0.1429, 0.3561, 0.2488], ["O", "8f", 0.1661, 0.3187, 0.5863], ["O", "8f", 0.1669, 0.3619, 0.9134]], "relaxed_in": "r²SCAN+U (U = 2.7 eV on Mo)", "starting_structure": "a calculated one from the Alexandria database"}, "values": {"sites": {"Mg1": {"Vzz_1e21_V_per_m2": -1.41, "asymmetry": 0.41, "Vzz_axis": "towards a neighbouring O", "isotope": "25Mg", "quadrupole_coupling_size_MHz": 6.8, "highest_NQR_line_MHz": 1.98}, "Mg2": {"Vzz_1e21_V_per_m2": 0.65, "asymmetry": 0.5, "Vzz_axis": "at 47° to its shortest bond (to O)", "isotope": "25Mg", "quadrupole_coupling_size_MHz": 3.12, "highest_NQR_line_MHz": 0.896}, "Mo": {"Vzz_1e21_V_per_m2": 10.4, "asymmetry": 0.31, "isotope": "95Mo", "quadrupole_coupling_size_MHz": 5.55, "highest_NQR_line_MHz": 1.63}, "O1": {"Vzz_1e21_V_per_m2": -4.18, "asymmetry": 0.2, "isotope": "17O", "quadrupole_coupling_size_MHz": 2.59, "highest_NQR_line_MHz": 0.77}, "O2": {"Vzz_1e21_V_per_m2": -4.98, "asymmetry": 0.66, "isotope": "17O", "quadrupole_coupling_size_MHz": 3.09, "highest_NQR_line_MHz": 0.864}, "O3": {"Vzz_1e21_V_per_m2": -4.34, "asymmetry": 0.3, "isotope": "17O", "quadrupole_coupling_size_MHz": 2.69, "highest_NQR_line_MHz": 0.793}, "O4": {"Vzz_1e21_V_per_m2": 3.78, "asymmetry": 0.87, "isotope": "17O", "quadrupole_coupling_size_MHz": 2.34, "highest_NQR_line_MHz": 0.633}, "O5": {"Vzz_1e21_V_per_m2": -2.42, "asymmetry": 0.73, "isotope": "17O", "quadrupole_coupling_size_MHz": 1.5, "highest_NQR_line_MHz": 0.414}}}, "ground_state": {"method": "r²SCAN+U", "program": "dft", "energy_above_hull_meV_per_atom": 41, "magnetic_order": "ferromagnetic"}, "notes_on_the_results": {"notes": ["Where the asymmetry is near 1, Vzz's sign and axis say little.", "The remaining notes are on the crystal's structure and ground state.", "The electrons with a U may settle in several states, and this is the lowest that a search found in this cell.", "A U works against bonds between atoms of Mo or W, and favours moments in their place: in our tests with r²SCAN, it removed the pairs of MoO₂'s measured structure, and took the real La₂Mo₂O₇ from 9 to 67 meV per atom above the hull. Here such atoms have moments and lie near enough to bond, so those moments, the structure and any gap may be false, and the crystal may seem more stable than it is."]}, "run_times": {"this_property": ["r²SCAN+U single point with electric field gradients (30 atoms, 144 k-points, spin-polarised): 42 s on 16 vCPUs (AMD EPYC)."]}}